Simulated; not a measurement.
{"formula": "Na5Dy4Si4O16F", "space_group": "I-4", "property": "lattice thermal conductivity", "of": {"temperature_K": 300}, "method": {"name": "the phonons' Boltzmann equation with three-phonon, four-phonon and isotope scattering, and wave-like tunnelling between branches, on forces from r²SCAN", "program": "Our DFT code, and phono3py 4.13, with our own scripts for the force constants, the four-phonon rates and the isotopes' scattering", "known_error": "In our test of r²SCAN near 300 K on 44 crystals that are bonded in three dimensions, it lay typically 13% above single crystals' measured values and 50% above polycrystals', and one in ten was off by a factor of 2. Our first tests had four-phonon rates from the quartic constants alone. With this record's method, on r²SCAN's or r²SCAN+rVV10's forces from our DFT code, 68 crystals' conductivities near 300 K lay a median of 12% above their measured values, and missed them by a factor of 1.3 on average. Most of those have no molecular ion."}, "notes": ["The crystal is taken as perfectly ordered, and any mixing of its elements on one kind of site, as in a solid solution, would usually lower the conductivity, and greatly if their masses differ widely.", "The conductivity is a mean over directions, for the perfect lattice as it is at 0 K, whether or not that survives to this temperature.", "The force constants were fitted to the forces in 70 randomly displaced supercells, with Born charges found by perturbation theory in our DFT code with r²SCAN.", "The strongest bonds set the cubic forces' share, which says little of a loosely held atom.", "The carriers' medians are weighted by the heat that each mode carries, and that of the free path needn't be the product of the other two. These medians follow whichever modes still carry the heat, so more scattering can raise them.", "Branches are counted from the lowest at each wavevector.", "The phonons' mesh has 162 wavevectors, and a listed mode's share of the heat is that of all its equivalent wavevectors together. The modes nearest Γ also stand for the longer waves that the mesh misses, so their shares, and those of the lowest frequencies, depend on the mesh. The four-phonon rates are sampled at random, so the lifetime and share of a mode that is scattered mostly that way can be far off.", "Tunnelling between branches is in the conductivity, and is left out of the shares of the heat and of the medians.", "The 4f levels of Dy, which scatter phonons and hold heat in a real crystal, are left out.", "An element's sites are numbered in the order in which the structure lists them.", "Wavevectors q are in the reciprocal axes of the conventional cell.", "Our tests of these vibrations against measurement had no crystal with a partly filled 4f shell in the core.", "The remaining notes are on the crystal's structure and ground state.", "Dy is calculated as trivalent, with its 4f electrons held in the core, so their moment and levels are left out. Its PAW file is pslibrary's, regenerated with an added f projector that was set by agreement with VASP.", "The gap in r²SCAN is usually too narrow, but the 4f levels that are left out, above all Pr's and Tb's, can really lie inside a wide gap, and make the real one narrower still."], "values": {"conductivity_W_per_m_K": 1.8, "conductivity_by_axis_W_per_m_K": {"a": 1.6, "b": 1.6, "c": 2.1}, "isotopically_pure_conductivity_W_per_m_K": 1.8, "conductivity_in_100_nm_grains_W_per_m_K": 1.5, "conductivity_by_axis_within_one_100_nm_grain_W_per_m_K": {"a": 1.4, "b": 1.4, "c": 1.8}, "frequency_below_which_heat_is_carried_in_100_nm_grains_cm-1": {"50%": 55, "90%": 240}, "percent_of_heat_by_the_lowest_three_branches_in_100_nm_grains": 73, "lattice_thermal_diffusivity_mm2_per_s": 0.69, "isochoric_heat_capacity_MJ_per_m3_K": 2.56, "heat_carriers": {"median_free_path_nm": null, "median_speed_km_per_s": 2.9, "median_lifetime_ps": null, "percent_of_heat_capacity_that_carries_half_the_heat": null}, "frequency_below_which_heat_is_carried_cm-1": {"50%": 53, "90%": 213}, "percent_of_heat_by_frequency_cm-1": {"0 to 50": 47, "50 to 100": 35, "100 to 150": 4, "150 to 200": 3, "200 to 250": 3, "250 to 300": 3, "over 300": 5}, "percent_of_heat_by_branch": {"1": 24, "2": 33, "3": 22, "4": 1, "5": 1, "6": 1, "7 to 90": 18}, "modes_that_carry_the_most_heat": [{"branch": 3, "at": "q = (1/3, 0, 0)", "equivalent_wavevectors": 4, "frequency_cm-1": 55, "speed_km_per_s": 5.2, "lifetime_ps": null, "percent_of_heat": null}, {"branch": 2, "at": "q = (1/3, 0, 0)", "equivalent_wavevectors": 4, "frequency_cm-1": 31, "speed_km_per_s": 3.0, "lifetime_ps": null, "percent_of_heat": null}, {"branch": 2, "at": "q = (1/3, 0, 1/9)", "equivalent_wavevectors": 8, "frequency_cm-1": 40, "speed_km_per_s": 3.1, "lifetime_ps": null, "percent_of_heat": null}, {"branch": 3, "at": "q = (1/3, 0, 1/9)", "equivalent_wavevectors": 8, "frequency_cm-1": 67, "speed_km_per_s": 4.8, "lifetime_ps": null, "percent_of_heat": null}, {"branch": 3, "at": "q = (0, 0, 1/9)", "equivalent_wavevectors": 2, "frequency_cm-1": 43, "speed_km_per_s": 5.9, "lifetime_ps": null, "percent_of_heat": null}, {"branch": 1, "at": "q = (1/3, 0, 1/9)", "equivalent_wavevectors": 8, "frequency_cm-1": 36, "speed_km_per_s": 2.9, "lifetime_ps": null, "percent_of_heat": null}, {"branch": 1, "at": "q = (1/3, 0, 0)", "equivalent_wavevectors": 4, "frequency_cm-1": 29, "speed_km_per_s": 3.0, "lifetime_ps": null, "percent_of_heat": null}, {"branch": 2, "at": "q = (0, 0, 1/9)", "equivalent_wavevectors": 2, "frequency_cm-1": 22, "speed_km_per_s": 3.2, "lifetime_ps": null, "percent_of_heat": null}], "heat_capacity_weighted_anharmonic_linewidth_percent_of_frequency": 3.1, "cubic_forces_at_classical_thermal_displacements_percent_of_harmonic": 14, "four_phonon_percent_of_heat_carrying_phonons_scattering": 16, "tunnelling_percent_of_conductivity": 29}, "structure": {"cell": {"a": 11.538, "c": 5.396}, "sites": [["Na", "2a", 0, 0, 0], ["Na", "8g", 0.0891, 0.3946, 0.4897], ["Dy", "8g", 0.1155, 0.8179, 0.4759], ["Si", "8g", 0.1039, 0.247, 0.9888], ["O", "8g", 0.0336, 0.2071, 0.7414], ["O", "8g", 0.0488, 0.1853, 0.2322], ["O", "8g", 0.1097, 0.3873, 0.0179], ["O", "8g", 0.2034, 0.7636, 0.0676], ["F", "2b", 0, 0, 0.5]], "relaxed_in": "r²SCAN", "starting_structure": "a calculated one from the Materials Project"}, "ground_state": {"method": "r²SCAN", "program": "our DFT code", "energy_above_hull_meV_per_atom": 0, "magnetic_order_without_4f_moments": "none"}, "notes_on_the_results": {"notes": ["The isotopes' scattering is by Tamura's formula, with each atom's density of modes from our own sum over 11,111 wavevectors, in place of phono3py's widths.", "The four-phonon rates are our own sum of the golden rule. Beside the quartic constants, their amplitude has the cubic ones in second order, which cancel much of the quartic term where stiff bonds swing.", "Resonances, which the three-phonon rates already count, are subtracted from the four-phonon ones, and a rate that then falls below zero is set to zero.", "The conductivity along a and b may not be converged, since the mesh of phonons has no more wavevectors along a and b than the coarser one that checks it.", "In a piezoelectric crystal single modes' lifetimes are sensitive to the dynamical quadrupoles, which are left out. So the listed modes have no lifetimes or shares of the heat, and only the speed is given for the carriers.", "The conductivity would be 16% higher without four-phonon scattering, and unchanged in the relaxation-time approximation.", "Our own correction for the longest sound waves, which phono3py's mesh samples poorly, gives 14% of the conductivity.", "The grains' walls are taken to scatter every phonon. The conductivity in grains includes 0.51 W/(m K) of tunnelling, which was calculated again with the walls' scattering added to the modes' widths. The values by axis within one grain include tunnelling.", "Tunnelling isn't calculated again for the mean values without four-phonon scattering and with one isotope of each element, but is held at 0.51 W/(m K).", "By the fitted force constants, the lowest optical mode at Γ is 85 cm⁻¹, with 59% of its kinetic energy on Na (33% on Na1 and 26% on Na2), 25% on Dy and 11% on O; and the lowest mode of the waves that double the cell, at q = (1/2, 1/2, 0), is 51 cm⁻¹, moving the atoms mostly along c, with 66% of its kinetic energy on Dy and 20% on O. A mode can be low because its atoms are heavy, so these shares needn't show which atom is held most loosely.", "A separate calculation of its harmonic spectrum, by frozen waves, found no imaginary mode at its own wavevectors."]}, "run_times": {"this_property": ["Drawing of randomly displaced supercells: 4 s on 4 vCPUs (AMD EPYC).", "Our DFT code, r²SCAN single point, 74 runs: from 13 s (150 atoms, 2 k-points) to 46 s (150 atoms, 2×2×2 k-mesh) on 16 vCPUs (AMD EPYC), summing to 27 min.", "Our DFT code, r²SCAN DFPT permittivity and Born charges with their ground state (30 atoms, 24 k-points): 1.8 min on 16 vCPUs (AMD EPYC).", "phono3py and our own script, phonon Boltzmann transport with three-phonon scattering and randomly sampled four-phonon processes, after a fit of force constants to given forces (30 atoms, 162 three-phonon q-points): 13 min on 16 vCPUs (AMD EPYC).", "Together these used 11 vCPU-hours."]}}